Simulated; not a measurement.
{"formula": "Sc3TaAl8", "space_group": "R3m", "property": "optical response and colour of a metal", "method": {"name": "r²SCAN", "program": "dft", "known_error": "In our tests on 21 metals, its reflectance near 633 nm missed the measured one by 4 percentage points in the median, but by 19 to 28 in copper, TiN and AuAl₂, and in an earlier test by 38 in VN."}, "notes": ["The spectrum is that of independent particles, without local fields or spin–orbit coupling. The free electrons' damping isn't calculated, but taken as 0.1 eV. The transitions between bands are smeared by 0.1 eV, and their lifetimes, which would smooth peaks and dips, are left out.", "A reflectance is a flat surface's at normal incidence, and the colour is that of its mirror reflection in daylight. They and ε are means over polarisations. The film is free-standing and has that mean ε, and the sunlight is AM1.5G. The sphere is far smaller than the wavelength, and a value for a range is a mean over photon energy.", "The lowest plasmon is taken as the first energy at which ε₁ rises through zero with an ε₂ under 2, or under 5 if that zero is sharp. The strongest peak of energy loss can lie far higher. Over 8 eV ε₁ often grazes zero, so the plasmon can be many eV wide, and another zero could have counted. Its energy hasn't been tested against measurement."], "structure": {"cell": {"a": 5.264, "c": 25.837}, "sites": [["Sc", "3a", 0, 0, 0], ["Sc", "3a", 0, 0, 0.126], ["Sc", "3a", 0, 0, 0.5028], ["Ta", "3a", 0, 0, 0.626], ["Al", "3a", 0, 0, 0.3135], ["Al", "3a", 0, 0, 0.8136], ["Al", "9b", 0.1664, 0.8336, 0.8986], ["Al", "9b", 0.1673, 0.8327, 0.3951]], "relaxed_in": "r²SCAN", "starting_structure": "a calculated one from the Alexandria database"}, "values": {"unscreened_plasma_energy_of_free_electrons_eV": 2.61, "least_unscreened_plasma_energy_over_polarisations_eV": 2.04, "polarisation_of_plasmon_and_onset": "across c", "lowest_plasmon_eV": 15.95, "interband_onset_eV": null, "reflectance_percent": {"450 nm": 58, "550 nm": 60, "633 nm": 61, "650 nm": 61}, "permittivity_at_633_nm": {"ε1": 0.73, "ε2": 33}, "interband_ε2": {"0.5 eV": 52, "0.75 eV": 45, "1 eV": 33, "1.25 eV": 36, "1.5 eV": 37, "2 eV": 32, "3 eV": 15, "5 eV": 11}, "colour_CIELAB": {"L*": 82, "a*": -1, "b*": 2, "C*": 2}, "sunlight_absorbed_by_an_opaque_piece_percent": 41, "daylight_through_a_10_nm_film_percent": 15, "width_of_hyperbolic_range_eV": 0.0, "absorption_of_a_small_sphere_in_water_um2_per_um3": {"400 to 700 nm": 12, "700 to 1350 nm": 3.3}, "mean_interband_ε2_from_800_to_2500_nm": 40}, "ground_state": {"method": "r²SCAN", "program": "dft", "energy_above_hull_meV_per_atom": 31, "magnetic_order": "none"}, "notes_on_the_results": {"notes": ["The free electrons' plasma energy is 2.61 eV (2.9 across c and 2.0 along c). The plasmon is given for light polarised across c, where the crystal conducts best. That polarisation's ε₁ first rises through zero at 0.41 eV, but with an ε₂ of 66 that is too damped to count as a plasmon. The lowest zero that is sharp, or has little loss, is the plasmon at 15.95 eV.", "For light polarised across c, the ε₂ of the transitions between bands is already over 1 at 0.3 eV, the lowest energy that is looked at, so no onset is given. A clear window, in which it stays under 1 just above the plasmon, is looked for only where the plasmon lies under 5 eV.", "At 633 nm, by axis, ε is 1.6 + 33i across c and −0.90 + 34i along c.", "The absorption of a small sphere of it in water has no strong, clear peak between 0.5 and 5 eV, but rises to 47 μm² per μm³ by 5 eV. The sphere's plasmon needs ε₁ near −3.5 and a small ε₂.", "From 3.42 eV to 3.79 eV, ε₁ is negative for one polarisation and positive for another, and that is the widest of several such stretches. But to count as hyperbolic it has to be larger in size than ε₂ in both, and no such range is 0.05 eV wide. Within that stretch it comes nearest at 3.49 eV, where ε is 0.62 + 13i across c and −0.59 + 14i along c."]}, "run_times": {"this_property": ["r²SCAN single point with independent-particle optics (12 atoms, 256 k-points, 118 bands, k·p interpolation between the k-points): 62 s on 4 vCPUs (AMD EPYC)."]}}